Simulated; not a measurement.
{"formula": "AgMg3(CO3)4", "space_group": "C2", "property": "orbital make-up of the electronic states", "method": {"name": "r²SCAN, with Löwdin's projections of the states", "program": "our DFT code", "known_error": "In our tests on 61 crystals, our DFT code and VASP agreed within 0.05 eV on a centre and 1 point on a share nine times in ten, but another choice of orbitals often changes a share by 10 to 60% of itself, and typically moves a centre by 0.1 eV, or by 0.3 for an early metal's d and 0.7 for a metal's p."}, "notes": ["Our DFT code projects the states on free atoms' orbitals, made orthogonal by Löwdin's method, and our own script averages over energy, so counts and shares are approximate.", "A shell's centre is the mean energy of the middle 80% of its filled states, over all its element's atoms, and its marks are the means around their 10% and 90% points. Its count includes its share of the bonds, so a formally empty shell has one too.", "What a shell has below the lowest energy that is counted, as in the 2s bands of N, O and F, is left out, so its count can be short.", "Energies are from the valence-band top, and states are counted down to −12 eV. A shell may have gaps between its marks, so its centre is a mean and needn't be a level. Weight in a distant band can pull a mark far out, and the centre too.", "The shares of the highest filled and the lowest empty state are means over any states that are degenerate with them. Those within 0.3 eV can differ, since a flatter band nearby can outweigh that state.", "The rest of the states lies in shells that aren't named, such as most elements' outer s, or in no orbital, as between the atoms. Most metals' empty p shells aren't projected on, so their neighbours' counts and shares take in part of that weight.", "The remaining notes are on the crystal's structure and ground state.", "r²SCAN can choose the wrong magnetic order, or give one to a crystal that really has none."], "caution": "The crystal's structure or ground state is in some doubt; see the notes after the results.", "values": {"filled_shells": {"Ag 4d": {"electrons_per_atom": 9.5, "centre_eV": -2.28, "lower_mark_eV": -4.0, "upper_mark_eV": -0.8}, "C 2p": {"electrons_per_atom": 1.4, "centre_eV": -6.27, "lower_mark_eV": -7.2, "upper_mark_eV": -4.8}, "O 2p": {"electrons_per_atom": 4.9, "centre_eV": -3.44, "lower_mark_eV": -7.6, "upper_mark_eV": -0.7}}, "shares_within_0.3_eV_of_the_valence_band_top_percent": {"O 2p": 87, "Ag 4d": 12, "the rest": 1}, "shares_within_0.3_eV_of_the_conduction_band_bottom_percent": {"O 2p": 58, "Ag 4d": 39, "C 2p": 1, "the rest": 2}, "shares_of_the_highest_filled_state_percent": {"O 2p": 84, "Ag 4d": 14, "the rest": 1}, "shares_of_the_lowest_empty_state_percent": {"O 2p": 55, "Ag 4d": 42, "C 2p": 1, "the rest": 3}}, "structure": {"cell": {"a": 7.504, "b": 9.54, "c": 6.069, "beta": 111.6}, "sites": [["Ag", "2a", 0, 0, 0], ["Mg", "2a", 0, 0.4223, 0], ["Mg", "4c", 0.227, 0.7393, 0.5423], ["C", "2b", 0, 0.0073, 0.5], ["C", "2b", 0, 0.4666, 0.5], ["C", "4c", 0.229, 0.697, 0.0447], ["O", "2b", 0, 0.6012, 0.5], ["O", "2b", 0, 0.8742, 0.5], ["O", "4c", 0.0676, 0.3993, 0.3648], ["O", "4c", 0.0816, 0.0755, 0.3805], ["O", "4c", 0.1783, 0.7609, 0.194], ["O", "4c", 0.2044, 0.2629, 0.0923], ["O", "4c", 0.2171, 0.561, 0.0286]], "relaxed_in": "r²SCAN", "starting_structure": "a calculated one from the Alexandria database"}, "ground_state": {"method": "r²SCAN", "program": "our DFT code", "energy_above_hull_meV_per_atom": 22, "magnetic_order": "antiferromagnetic", "kind_of_order_is_decided_in_this_method": false}, "notes_on_the_results": {"notes": ["The remaining notes are on the crystal's structure and ground state.", "The crystal's relaxation began in space group R32 with 20 atoms in the primitive cell, and didn't keep that symmetry.", "The magnetic order is undecided, since the states that were compared may fill their orbitals differently.", "Against the structure on which the magnetic orders were first compared, the lowest one's relaxation shifts atoms by up to 0.26 Å.", "Without a U, the gap in r²SCAN of a compound with moments on an open d shell can be several times too narrow."]}, "run_times": {"this_property": ["Our DFT code, r²SCAN single point with density of states (40 atoms, 75 k-points, 500-point k-mesh for the density of states, spin-polarised): 17 min on 16 vCPUs (AMD EPYC)."]}}